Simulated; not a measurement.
{"title": "Selective deposition: a molecule's loss from a full layer of OctPO₃H₂ [octylphosphonic acid] on bare TiN(100), by heat", "notation": "A star marks what is bound to the surface. Where an atom or a bond is called the face's, it may be the layer's.", "scope": "Only a few sorts of loss were searched, and “the by-product” is whatever leaves the layer. The molecule's going back as it came isn't among them. What a scission leaves on the metal wasn't followed further. No other isomer of what leaves was searched.", "series": [{"series": "Selective deposition: a molecule's loss from a layer of OctPO₃H₂ [octylphosphonic acid] on each surface, by heat", "what_changes": "the surface"}, {"series": "Selective deposition: a molecule's loss from a layer of each inhibitor on bare TiN(100), by heat", "what_changes": "the inhibitor"}], "method": {"slab": "The slab was cut from the bulk crystal, with 4 atomic layers. The lowest 2 are held at the bulk's places. Its pattern was then repeated in a wider cell. It carries a layer of PC₈H₁₈O₃ from OctPO₃H₂, held by O–Ti bonds (OctPO₃H₂ → PC₈H₁₈O₃* + ½ H₂), with 9 in the cell, or 5.0 per nm². Learned potentials proposed that packing, and it's full by our own criterion. For each sort of loss up to three molecules were tried, from the half that the potential finds better held (or the nearest pairs, for a disulfide), and the easiest is given. A weaker one may go sooner, and the last ones later. For this record DFT relaxed all but the 80 held atoms of the slab's 430 (Ti₈₀P₉C₇₂H₁₆₂N₈₀O₂₇), in a periodic cell of 13.36 by 13.36 Å at 90° (1.78 nm²) that is 35 Å high.", "dft": "Plane-wave PAW DFT, with a cutoff of 540 eV (around which the plane waves fade out), a 2×2 mesh of k-points shifted from Γ by 0.5 and 0.5 of a step, Gaussian smearing of 0.2 eV and a dipole correction. Structures were converged on r²SCAN+rVV10's own forces, to 0.03 eV/Å unless a doubt says otherwise, by our optimiser, in which a learned potential only chooses the next point. Each energy is then a single point with a search for lower electronic states, magnetic ones included. The values in optB88-vdW, rev-vdW-DF2 and RPBE are such single points on r²SCAN+rVV10's structures, and not those methods' own minima or saddles. RPBE has no dispersion term, so can put a state that dispersion binds, as it does a large adsorbed molecule, far too high.", "search_for_reactions": "The sorts of reaction were chosen by rule, from the molecule's groups and the face's sites. Each was searched with the potential PET-MAD (PET-MAD-S 1.6, learned from r²SCAN without spin), with D3(BJ) added, from many conformers at a few sites of each kind, by climbing from half-made bonds and by driving them. DFT followed the likeliest paths of the likeliest sorts, going by their tops and by how firmly their products are held. A product is its own path's, and a lower one may lie at another site. A saddle has a negative curvature in DFT, and was followed down on both sides. No barrier was searched for between the layer and a path's own start. A lower path, or another reaction altogether, may exist.", "warnings": "The optimiser's points go through the program's interface for dynamics, which can warn of a trajectory's energy whenever the search jumps to an unrelated structure. A real change of electronic state at a given structure shows against its single point, and is then listed as a doubt.", "states": "All of these are r²SCAN+rVV10's, unless a key names another method. An atom's number is its place in the cell, and a bonded neighbour is any atom within about 1.3 times the sum of the covalent radii, which at a saddle can be a mere contact. Energies count from the surface before the step, with any arriving gas far away. An imaginary wavenumber is from DFT's curvature along a direction that the optimiser's model gave, so its size is a lower limit. The dipole is the whole cell's, and is positive where its positive end is on top. Lists of vibrations hold the other atoms still, and so can give a smaller imaginary one. Positions are those of the molecule and the atoms that hold it, with the vacuum along +z."}, "known_errors": ["This method's transition states missed our check against measurements: r²SCAN+rVV10 put 18 of 19, mostly of small molecules on silicon and metals, lower against the gas than experiments do, and was off by 0.38 eV on average (76% of their mean size, or 3.7 decades in a rate at 250 °C), and rev-vdW-DF2 by 0.30 eV (59%). A second check judged r²SCAN+rVV10's mean errors by pass marks that we fixed beforehand. Its measurements are mostly of small molecules, and its desorptions mostly of weakly bound ones, near 200 K. The 55 free-energy barriers to desorption from metals were 22% off, mostly too high, which passes, but is no better than guessing one value for all (rev-vdW-DF2 was 30% off, mostly too low, and misses). Without Au and Ag r²SCAN+rVV10's error is 32%, which would miss. The 31 on bare oxides and graphite were 18% off, which passes (rev-vdW-DF2 was 29% off, and misses). The 20 prefactors of desorption were 1.5 decades off, mostly too high, which only just passes, but is no better than guessing one value for all. The 16 free-energy barriers to a first reaction on metals were 26% off, mostly too low, which misses (rev-vdW-DF2 was 26% off, mostly too low, and misses). The 14 free-energy barriers to a layer's decomposition on metals were 51% off, mostly too high, which misses, and is no better than guessing one value for all (rev-vdW-DF2 was 50% off, and misses). The worst was four times too high, in a perfect layer that left its fragments no free site, and 3 more layers gave no value. The 10 chances that a precursor reacts at a collision were 4.2 decades off, too high in 8, which misses, and is no better than guessing one value for all (rev-vdW-DF2 was 4.0 decades off, too high in 8, and misses). About half of those references are our estimates from the dose that saturates a face, whereas the calculation is for its best site. The 12 chances that H₂ or CH₄ reacts at a collision with a metal were 1.6 decades off, too high in 12, which passes (rev-vdW-DF2 was 1.0 decades off, too high in 10, and passes). The 43 full layers' densities were 27% off, which misses. On metals the outcome was right for 42 of 43 molecules that react on heating, and 18 of 27 that leave whole, which misses. Another 5 of its slowest cases hadn't ended. No rate was checked for a precursor of Mo, Ru or Hf, on a native oxide, or for any precursor on a layer.", "Outside the rates, energies are electronic ones, extrapolated to no smearing, with no zero-point, thermal or entropy terms and no spin–orbit coupling. They hold for this slab and coverage, and the slab's size wasn't varied for this case.", "The layer is one small, perfect patch, and its neighbours' rearranging adds noise to every energy. A molecule beside a gap, a step or an earlier loss may go much sooner. One that has made further bonds to the face or to its neighbours, which this layer leaves out, may go much later.", "These are calculated steps on ideal slabs, and no forecast of whether or where a film grows, even where the methods agree. A rule that we built on such steps called 22 of 50 published cases of selective deposition rightly (44%), where always saying “no selectivity” gets 25."], "doubts": ["An acid's layer on a metal may also decompose by C–H scission, which wasn't searched, and so may go far sooner than this.", "Some of these results are doubtful; see the notes after them."], "reactions": [{"sort": "P–O scission, with which other bonds in the layer change too", "equation": "4 PC₈H₁₈O₃* → P₂C₁₆H₃₄O₅* + PC₈H₁₉O₃* + PC₈H₁₇O₃* + H₂O*", "reacting_bonds": {"where_the_path's_search_began": "with the P brought to a Ti atom bonded to five N and one O, for the third molecule that was tried", "bonds_to_break": ["P169–O170"], "pairs_that_the_search_drew_together": ["P169–Ti128"]}, "outcome": "One saddle was found on the path.", "doubts": ["Some of these results are doubtful; see the notes after them."], "values": [{"quantity": "energy of the highest saddle, from the surface before it", "eV": {"r²SCAN+rVV10": 2.08, "optB88-vdW": 1.75, "rev-vdW-DF2": 1.8, "RPBE": 1.61}, "agreement": "The slab's 3 methods with dispersion agree on the sign, and span 0.33 eV, or 16% of r²SCAN+rVV10's value. RPBE, without dispersion, has the same sign as r²SCAN+rVV10."}, {"quantity": "reaction energy with all the products on the surface, from the surface before it", "eV": {"r²SCAN+rVV10": 1.47, "optB88-vdW": 1.3, "rev-vdW-DF2": 1.31, "RPBE": 1.1}, "agreement": "The slab's 3 methods with dispersion agree on the sign, and span 0.17 eV, or 12% of r²SCAN+rVV10's value. RPBE, without dispersion, has the same sign as r²SCAN+rVV10."}], "states": [{"state": "the path's start", "is": "a minimum", "energy_eV": 0.64, "lengths_Å": {"P169–O170": 1.69, "P169–Ti128": 3.62}, "other_bonds_since_the_reactants": "O170–H190 formed, and O172–H190 parted"}, {"state": "the saddle", "is": "a saddle", "energy_eV": 2.08, "lengths_Å": {"P169–O170": 2.91, "P169–Ti128": 4.37}, "imaginary_wavenumber_per_cm": 89, "bonded_neighbours_Å": {"Ti128": "N108 2.09, N147 2.09, N146 2.11, N159 2.12, N158 2.13, O170 2.11", "P169": "O172 1.46, O171 1.47, C168 1.79", "O170": "H190 0.98, H280 1.04, Ti128 2.11"}, "bader_charges_e": {"Ti128": 1.97, "P169": 3.27, "O170": -1.29}, "work_function_eV": 3.19, "dipole_e_Å": -0.7, "other_bonds_since_the_reactants": "O170–H190 and O170–H280 formed, and O172–H190 and O262–H280 parted"}, {"state": "the path's end", "is": "a minimum", "energy_eV": 1.47, "lengths_Å": {"P169–O170": 3.5, "P169–Ti128": 4.76}, "bonded_neighbours_Å": {"Ti128": "O170 2.05, N147 2.09, N108 2.09, N146 2.11, N159 2.12, N158 2.13", "P169": "O172 1.47, O171 1.52, O232 1.72, C168 1.80", "O170": "H190 0.98, H280 1.03, Ti128 2.05"}, "bader_charges_e": {"Ti128": 1.99, "P169": 3.56, "O170": -1.28}, "work_function_eV": 3.35, "dipole_e_Å": -0.85, "other_bonds_since_the_reactants": "P169–O232, O170–H190, O170–H280 and H250–O350 formed, and O172–H190, O232–H250 and O262–H280 parted"}], "vibrations_at_its_top": {"method": "r²SCAN+rVV10, harmonic, with imaginary wavenumbers written as negative", "moving_atoms": "H2O3P", "zero_point_energy_less_the_reactants_eV": -0.04, "wavenumbers_per_cm": [3368, 2406, 1624, 1309, 1079, 916, 907, 784, 746, 471, 397, 334, 320, 307, 292, 271, 222, -26]}, "positions_Å": {"the saddle": "N108 0.00 6.68 10.24; Ti128 0.00 6.67 12.33; N146 -0.67 4.67 12.32; N147 1.99 6.03 12.29; N158 -2.02 7.36 12.32; N159 0.68 8.68 12.27; C168 -1.05 4.84 16.71; P169 -2.40 5.63 15.84; O170 -0.12 6.78 14.43; O171 -2.58 5.39 14.40; O172 -3.23 6.52 16.64; H190 -0.44 7.70 14.58; H280 0.70 6.58 15.03", "the path's end": "N108 0.00 6.68 10.24; Ti128 0.01 6.67 12.33; N146 -0.67 4.67 12.31; N147 2.00 6.03 12.29; N158 -2.01 7.35 12.32; N159 0.68 8.68 12.26; C168 -1.09 4.74 16.63; P169 -2.71 5.06 15.90; O170 -0.06 6.77 14.38; O171 -2.64 5.38 14.42; O172 -3.60 5.88 16.74; H190 -0.52 7.60 14.62; O232 -3.39 3.49 15.88; H280 0.73 6.58 15.01"}, "notes_on_the_results": {"doubts": ["The path's start lies 0.64 eV above the surface before the step. No path up to it was converged, so a higher saddle may lie there.", "By the path's start, O172–H190 parted too. The energies include that.", "By the path's end, P169–O232 formed, and O232–H250 and O262–H280 parted too. The energies include that.", "At the saddle none of the step's own bonds is clearly forming or breaking: each is either well beyond a bond's length or little changed by the unstable mode, in which O172 moves most. So it's either a very loose saddle or that of another motion on the way, such as a group's turning. Values that rest on it are this path's, and a better path may lie lower."]}}], "other_sorts_that_were_searched": [{"sort": "P–C scission", "equation": "C₈H₁₈O₃P* → C₈H₁₇* + HO₃P*", "outcome": "The potential ranked it behind those above, so DFT didn't follow it."}], "rates": {"about": "Rates are by transition-state theory, from each named method's energies on r²SCAN+rVV10's structures, with a value for each temperature. The spread is the range of the methods' logarithms. rev-vdW-DF2 and optB88-vdW are close kin, so their agreement shows little. Gases are ideal, with their translation, rigid rotation, symmetry number and spin. Calculated vibrations are r²SCAN+rVV10's harmonic ones, of the whole molecule and of the surface's light atoms that it engages. A small imaginary one counts as real, and any under 50 cm⁻¹ is raised to that. Estimated vibrations come from a rule of ours, which turns a gas's rigid motions into soft vibrations and is fitted to calculated ones, so their prefactors are only typical ones. On 919 calculated states, most of them outside that fit, it misses the free energy's thermal part by 12% on average (about 13-fold in a rate at 280 °C), and by far more with bulky ligands, so it's shifted to match a like calculated state where there is one. “At once” marks a constant over kT/h, about 10¹³ s⁻¹, where this theory fails and no spread is given. A reaction's rate is how fast an unreacted site is converted for good, if that were its only reaction. A product can fall back until its by-product leaves, or until a further step uses it up, which is assumed to take a second. Only the time that a site spends unreacted is counted, so a rate can exceed that step's. Tunnelling, other conformers and a weakly bound molecule's free gliding are left out, so the spread isn't the whole error. These are single steps on an ideal face, and not rates of growth.", "celsius": [150, 250, 350, 450], "reactions": [{"equation": "4 PC₈H₁₈O₃* → P₂C₁₆H₃₄O₅* + PC₈H₁₉O₃* + PC₈H₁₇O₃* + H₂O*", "note": "By r²SCAN+rVV10 at 150 °C its product mostly falls back, so its rate rests on the assumed further step, and would be higher if that is quicker, as when its parts move apart on the metal or one of them desorbs.", "vibrations": "calculated and estimated", "over_its_transition_state": {"log10_prefactor_per_second_at_250_C": 13.4, "arrhenius_activation_energy_eV_at_250_C": {"r²SCAN+rVV10": 2.08, "rev-vdW-DF2": 1.8, "optB88-vdW": 1.76}, "log10_rate_constant_per_second": {"r²SCAN+rVV10": [-11.4, -6.6, -3.4, -1.1], "rev-vdW-DF2": [-8.0, -3.9, -1.2, 0.9], "optB88-vdW": [-7.5, -3.5, -0.8, 1.2], "spread": [3.9, 3.1, 2.6, 2.3]}}, "log10_reverse_rate_constant_per_second": {"r²SCAN+rVV10": [4.3, 6.1, 7.3, 8.1], "rev-vdW-DF2": [5.8, 7.3, 8.3, 9.0], "optB88-vdW": [6.3, 7.6, 8.6, 9.3], "spread": [2.0, 1.5, 1.3, 1.2]}, "log10_rate_of_first_reaching_its_product_per_site_per_second": {"r²SCAN+rVV10": [-11.4, -6.6, -3.4, -1.1], "rev-vdW-DF2": [-8.0, -3.9, -1.2, 0.9], "optB88-vdW": [-7.5, -3.5, -0.8, 1.2], "spread": [3.9, 3.1, 2.6, 2.3]}, "log10_rate_per_site_per_second": {"r²SCAN+rVV10": [-15.7, -12.7, -10.7, -9.2], "rev-vdW-DF2": [-13.9, -11.2, -9.4, -8.2], "optB88-vdW": [-13.8, -11.1, -9.4, -8.1], "spread": [1.9, 1.6, 1.3, 1.1]}}]}, "notes_on_the_results": {"doubts": ["In 4 PC₈H₁₈O₃* → P₂C₁₆H₃₄O₅* + PC₈H₁₉O₃* + PC₈H₁₇O₃* + H₂O* nothing was followed to the gas. Its products lie where the path ended, which may be far above their lowest places. So the molecule may decompose nearly as fast as it crosses that top."]}, "run_times": ["r²SCAN+rVV10 relaxation, with the learned potential PET-MAD choosing the steps, 2 runs (430 atoms): 510 to 698 s each on 32 vCPUs (Intel Xeon).", "r²SCAN+rVV10 single point, with a search for lower electronic states, 5 runs (430 atoms): 1,040 to 2,771 s each on 32 vCPUs (AMD EPYC, Intel Xeon).", "search for the step's paths with the learned potential PET-MAD and D3(BJ), 2 runs (430 atoms): 13,039 to 19,302 s each on 32 vCPUs (AMD EPYC).", "r²SCAN+rVV10 search for saddles and their ends in the DFT code, with the learned potential PET-MAD choosing the steps (430 atoms): 5,699 s on 32 vCPUs (Intel Xeon).", "rev-vdW-DF2 single point, with a search for lower electronic states (430 atoms): 443 s on 32 vCPUs (AMD EPYC).", "optB88-vdW single point, with a search for lower electronic states (430 atoms): 1,544 s on 32 vCPUs (Intel Xeon).", "RPBE single point, with a search for lower electronic states (430 atoms): 1,458 s on 32 vCPUs (Intel Xeon).", "rev-vdW-DF2 single points on 2 structures in the DFT code, with a search for lower electronic states (430 atoms): 898 s on 32 vCPUs (Intel Xeon).", "optB88-vdW single points on 2 structures in the DFT code, with a search for lower electronic states (430 atoms): 2,468 s on 32 vCPUs (Intel Xeon).", "RPBE single points on 2 structures in the DFT code, with a search for lower electronic states (430 atoms): 1,781 s on 32 vCPUs (Intel Xeon).", "r²SCAN+rVV10 force constants by finite differences in the DFT code, 4 runs (430 atoms): 2,896 to 6,859 s each on 32 vCPUs (AMD EPYC, Intel Xeon)."]}